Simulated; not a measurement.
{"formula": "Sc4Bi2SbAs", "space_group": "P2/m", "property": "orbital make-up of the electronic states", "method": {"name": "r²SCAN+rVV10, with Löwdin's projections of the states", "program": "our DFT code", "known_error": "In our tests on 61 crystals, our DFT code and VASP agreed within 0.05 eV on a centre and 1 point on a share nine times in ten, but another choice of orbitals often changes a share by 10 to 60% of itself, and typically moves a centre by 0.1 eV, or by 0.3 for an early metal's d and 0.7 for a metal's p."}, "notes": ["Our DFT code projects the states on free atoms' orbitals, made orthogonal by Löwdin's method, and our own script averages over energy, so counts and shares are approximate.", "A shell's centre is the mean energy of the middle 80% of its filled states, over all its element's atoms, and its marks are the means around their 10% and 90% points. Its count includes its share of the bonds, so a formally empty shell has one too.", "Energies are from the Fermi level, and states are counted down to −17 eV. A shell may have gaps between its marks, so its centre is a mean and needn't be a level. Weight in a distant band can pull a mark far out, and the centre too.", "Densities of states are of both spins, and are converged to about 5%, except beside narrow peaks and in dips. Those at the Fermi level are averaged over about 0.1 eV, so beside a steep edge they take in its tail.", "The rest of the states lies in shells that aren't named, such as most elements' outer s, or in no orbital, as between the atoms. Most metals' empty p shells aren't projected on, so their neighbours' counts and shares take in part of that weight.", "The d shell of Sc is wide enough to take in part of the neighbours' states, so its weight in the filled states and at the Fermi level can be too high.", "These states are calculated without spin–orbit coupling, which would split Bi 6p and Sb 5p."], "values": {"filled_shells": {"Sc 3d": {"electrons_per_atom": 1.8, "centre_eV": -2.26, "lower_mark_eV": null, "upper_mark_eV": -0.8}, "Bi 6s": {"electrons_per_atom": 1.7, "centre_eV": -10.94, "lower_mark_eV": -11.6, "upper_mark_eV": -9.7}, "Bi 6p": {"electrons_per_atom": 3.9, "centre_eV": -2.4, "lower_mark_eV": -4.1, "upper_mark_eV": -1.0}, "Sb 5s": {"electrons_per_atom": 1.6, "centre_eV": -9.61, "lower_mark_eV": -9.9, "upper_mark_eV": -8.3}, "Sb 5p": {"electrons_per_atom": 4.0, "centre_eV": -2.75, "lower_mark_eV": -4.3, "upper_mark_eV": -1.4}, "As 4s": {"electrons_per_atom": 1.6, "centre_eV": -10.98, "lower_mark_eV": -11.4, "upper_mark_eV": -10.0}, "As 4p": {"electrons_per_atom": 4.1, "centre_eV": -2.94, "lower_mark_eV": -4.3, "upper_mark_eV": -1.8}}, "states_at_the_fermi_level_per_eV_per_atom": 0.16, "mean_states_per_eV_per_atom_in_ranges_from_the_fermi_level": {"−1.5 to 0 eV": 0.38, "−0.3 to 0 eV": 0.14, "0 to 0.3 eV": 0.18, "0 to 1.5 eV": 0.51}, "shares_at_the_fermi_level_percent": {"Sc 3d": 68, "Bi 6p": 18, "Sb 5p": 6, "As 4p": 4, "the rest": 4}, "states_at_the_fermi_level_per_eV_per_atom_of_its_element": {"Sc 3d": 0.22, "Bi 6s": 0.001, "Bi 6p": 0.11, "Sb 5s": 0.001, "Sb 5p": 0.074, "As 4s": 0.001, "As 4p": 0.055}}, "structure": {"cell": {"a": 7.12, "b": 4.097, "c": 7.163, "beta": 109.25}, "sites": [["Sc", "2m", 0.2559, 0, 0.7356], ["Sc", "2n", 0.2664, 0.5, 0.2704], ["Bi", "1a", 0, 0, 0], ["Bi", "1e", 0.5, 0.5, 0], ["Sb", "1f", 0, 0.5, 0.5], ["As", "1g", 0.5, 0, 0.5]], "relaxed_in": "r²SCAN+rVV10", "starting_structure": "a calculated one from the Alexandria database"}, "ground_state": {"method": "r²SCAN+rVV10", "program": "our DFT code", "energy_above_hull_meV_per_atom": 32, "magnetic_order": "none"}, "notes_on_the_results": {"notes": ["Part of Sc 3d lies far down, among the s bands, which pull its lower mark down to −6.6 eV, so that isn't given as a value.", "Within 1.5 eV of the Fermi level the density of states, per eV and atom and averaged over about 0.1 eV, is highest (1.17) at the upper end of that range. Within 1.5 eV of the Fermi level it is lowest (0.14) at −0.10 eV."]}, "run_times": {"this_property": ["Our DFT code, r²SCAN+rVV10 single point with density of states (8 atoms, 324 k-points, 1,600-point k-mesh for the density of states): 46 s on 16 vCPUs (AMD EPYC)."]}}